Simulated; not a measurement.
{"formula": "CaSn2S5", "space_group": "Pmmn", "property": "effective masses", "method": {"name": "r²SCAN+rVV10 without spin–orbit coupling or phonons, as the bare bands' conductivity masses, averaged over each edge's carriers at 300 K", "program": "The DFT code and BoltzTraP2 26.3.1", "known_error": "In our tests against HSE06 with spin–orbit coupling, r²SCAN's mean masses were 8% off for the electrons of 12 semiconductors and 13% off for the holes of nine, which were mostly too light."}, "notes": ["The layers lie in the ac plane.", "A carrier's mass is the harmonic mean over directions.", "The distance to the next band is the least at one k-point, among the states within 0.1 eV of the edge.", "The remaining notes are on the crystal's structure and ground state.", "The gap in r²SCAN+rVV10 is typically 20 to 30% too narrow, by our tests."], "caution": "The crystal's structure or ground state is in some doubt; see the notes after the results.", "values": {"electron_mass_mₑ": 0.36, "electron_masses_by_direction_mₑ": {"along a": 0.23, "along c": 0.4, "along b": 0.67}, "electron_mass_within_layers_mₑ": 0.3, "electron_density_of_states_mass_mₑ": 0.37, "effective_density_of_conduction_states_at_300_K_per_cm3": 5.5e+18, "conduction_bottom_at": "Γ", "distance_to_the_next_conduction_band_eV": 0.05, "hole_mass_mₑ": 1.2, "hole_masses_by_direction_mₑ": {"along a": 0.73, "along b": 1.2, "along c": 4.1}, "hole_mass_within_layers_mₑ": 1.2, "hole_density_of_states_mass_mₑ": 3.1, "effective_density_of_valence_states_at_300_K_per_cm3": 1.3e+20, "valence_top_at": "Γ", "distance_to_the_next_valence_band_eV": 0.0}, "structure": {"origin_choice": 2, "cell": {"a": 3.815, "b": 17.381, "c": 6.462}, "sites": [["Ca", "2a", 0.25, 0.25, 0.0327], ["Sn", "4e", 0.25, 0.6245, 0.4892], ["S", "2b", 0.25, 0.75, 0.303], ["S", "4e", 0.25, 0.066, 0.6835], ["S", "4e", 0.25, 0.6396, 0.8456]], "relaxed_in": "r²SCAN+rVV10", "starting_structure": "a calculated one from the Alexandria database"}, "ground_state": {"method": "r²SCAN+rVV10", "program": "dft", "energy_above_hull_meV_per_atom": 125, "magnetic_order": "none"}, "notes_on_the_results": {"notes": ["The remaining notes are on the crystal's structure and ground state.", "Another structure of this formula, one from the Materials Project in space group Pbam, lies 48 meV per atom below the crystal."]}, "run_times": {"this_property": ["r²SCAN+rVV10 single point with band energies, 6 runs (16 atoms, 24 k-points): from 10 s (bands at 36 k-points) to 23 s (bands at 320 k-points) on 16 vCPUs (AMD EPYC), summing to 1.8 min.", "r²SCAN+rVV10 single point with band energies (16 atoms, 24 k-points, bands at 1 k-point): 15 s on 4 vCPUs (AMD EPYC).", "BoltzTraP2, band interpolation and Boltzmann transport (16 atoms, 8 bands, 650 irreducible k-points): 18 s on 4 vCPUs (AMD EPYC).", "Together these used 30 vCPU-minutes."]}}